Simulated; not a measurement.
{"formula": "GeO", "space_group": "Pbcm", "property": "spin–orbit splittings at the band edges", "method": {"name": "r²SCAN with spin–orbit coupling", "program": "dft", "known_error": "In our tests on 11 semiconductors with no atom heavier than tellurium, r²SCAN's split-off energies were typically 5% under the measured ones (in Carrier and Wei, arXiv:cond-mat/0403409), while its gaps are usually too narrow, and its spin splittings have had only one test against measurement (Sakano et al., arXiv:1205.3005)."}, "notes": ["The bands, and so the gap, were made self-consistent with spin–orbit coupling, with no atom moved.", "The crystal has an inversion, which with time reversal keeps every level twofold, so no band's spins are split.", "Coordinates of k are in the reciprocal axes of the conventional cell.", "The remaining notes are on the crystal's structure and ground state.", "The gap in r²SCAN+rVV10 is typically 20 to 30% too narrow, by our tests."], "caution": "The crystal's structure or ground state is in some doubt; see the notes after the results.", "values": {"r²SCAN_gap_without_the_coupling_eV": 2.54, "r²SCAN_gap_with_the_coupling_eV": 2.53, "valence_top_at": "near k = (0, 0.1, 0)", "conduction_bottom_at": "near k = (0.5, 0.45, 0.34)", "valence_spin_splitting_meV": 0, "valence_spin_splitting_coefficient_α_eV_Å": 0, "conduction_spin_splitting_meV": 0, "conduction_spin_splitting_coefficient_α_eV_Å": 0}, "structure": {"cell": {"a": 5.424, "b": 5.008, "c": 4.371}, "sites": [["Ge", "4d", 0.2164, 0.0269, 0.25], ["O", "4d", 0.1161, 0.3957, 0.25]], "relaxed_in": "r²SCAN+rVV10", "starting_structure": "a guess, made by putting other elements into another crystal's structure, and relaxing or resizing it with learned potentials"}, "ground_state": {"method": "r²SCAN+rVV10", "program": "dft", "energy_above_hull_meV_per_atom": 278, "magnetic_order": "none"}, "notes_on_the_results": {"notes": ["Without the coupling, neither edge is a threefold level that lies clear of the other bands, so no split-off energy is given.", "The remaining notes are on the crystal's structure and ground state.", "Another structure of this formula, one built by analogy with a form of PbO, in space group Pca2_1, lies 108 meV per atom below the crystal."]}, "run_times": {"this_property": ["r²SCAN single point, 2 runs (8 atoms): 4 s (72 k-points) and 8 s (300 k-points) on 4 vCPUs (AMD EPYC).", "r²SCAN single point with band energies, 3 runs (8 atoms, 72 k-points): from 4 s (bands at 24 k-points) to 9 s (bands at 115 k-points) on 4 vCPUs (AMD EPYC), summing to 19 s.", "r²SCAN+SOC single point with band energies (8 atoms, 72 k-points, with a search for the band edges over many further k-points): 5 s on 16 vCPUs (AMD EPYC).", "Together these used 3.4 vCPU-minutes."]}}